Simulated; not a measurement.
{"material": "amorphous SiO₂/largely crystalline HfO₂ with an oxide layer of 75% Al and 25% Te", "family": "dipole layers between amorphous silica and largely crystalline hafnia", "design": {"dopant": "Al", "codopant": "Te", "share": 25}, "added_cations_1e14_per_cm2": {"Al": 5.44, "Te": 1.81}, "method": "Learned potentials made this structure. NEP89 quenched the two films, and PET-MAD relaxed them, and then, with every mass set to 25 u, melted the middle of the stack at 5000 K, held it at 3200 K for 4.5 ps, cooled it to 1400 K in 9 ps and then to 100 K, and relaxed it. r²SCAN at 500 eV (PAW, Γ point, dipole correction) then relaxed it for up to 12 steps, towards 0.12 eV/Å. Atoms tagged 0 stayed where the potentials put them, and those tagged 2 moved as one body. The undoped stacks' and crystalline oxides' values were calculated beforehand in the DFT code, with the same PAW files. A threshold shift is the vacuum step of a blank, which is the same stack with a layer of HfO₂, less this stack's.", "check_against_measurements": "This method missed its check: for six elements, differences between mean shifts were 0.32 V off, where 0.25 was allowed and predicting no change gives 0.44. That supports a large change's direction, and not its size. The other quantities are unchecked. Measured with Al alone, in other stacks: +40 mV for each 10¹⁴/cm² (Suarez-Segovia et al., IEEE Electron Device Letters), and +0.12 V for 0.56 nm of its oxide (Zheng et al., IEEE Transactions on Electron Devices, 2022). No measured shift was compared for Te.", "limits": "There is no silicon channel, gate metal or fixed charge, and the layer was put at the interface by hand. The potentials have no explicit long-range electrostatics. PET-MAD's energies favour large dipoles more than r²SCAN's do, so it probably exaggerates differences between layers. The slab's free faces can set its gap. The melt's height is fixed by an assumed volume for each oxide, which the added thickness mostly repeats.", "note": "This is one small glass. Its step scatters from glass to glass by 0.6 to 1.2 V, depending on the layer, so only the mean of many is a prediction. A state's shares are as the DFT code divides it among the atoms, and another division would give other shares.", "zero_of_the_shifts": "The blank only adds HfO₂ to HfO₂, which should shift nothing, yet its vacuum step lies 0.26 ± 0.05 V from that of the stack with no layer, for an unknown cause. So the zero of these shifts is unsure by about that much, and those from the blank were mostly more negative than the measured ones. This layer's mean shift is negative from the blank and positive from the stack with no layer, so the calculation doesn't show which way it moves a threshold.", "threshold_shift_of_all_cells_V": {"mean": -0.056, "standard_error": 0.079, "cells": 127, "mean_from_the_stack_with_no_layer": 0.21}, "r2SCAN": {"vacuum_step_hafnia_less_silica_eV": -1.809, "slab_gap_eV": 3.637, "highest_filled_state_shares": {"O": 0.95, "Si": 0.01, "Hf": 0.04, "Al": 0.01, "Te": 0.0}, "lowest_empty_state_shares": {"O": 0.44, "Si": 0.0, "Hf": 0.15, "Al": 0.01, "Te": 0.39}, "threshold_shift_V": 0.811, "largest_force_left_eV_per_angstrom": 0.112, "dopants": {"Al": {"effective_coordination_number": 4.12, "oxygen_bond_angstrom": 1.784, "share_of_its_oxygens_on_Si": 0.29, "share_of_its_oxygens_on_Hf": 0.62}, "Te": {"effective_coordination_number": 2.99, "oxygen_bond_angstrom": 1.899, "share_of_its_oxygens_on_Si": 0.17, "share_of_its_oxygens_on_Hf": 0.5}}, "Si_O_Si_bridges": 44, "oxygens_on_one_Si": 8, "O_O_bonds": 0}, "structure_from_the_learned_potentials": {"cell_angstrom": [10.5, 10.5, 29.0], "elements": "O O Si Si Si Si O Si O O O Si O O O O O O O O Si Si Si Si O O O O O O O Si O O O O O O Si O Si O O O Si Si Si Si O O Si Si Si O O O Si O O O O O O Si Si Si O O O O O O Hf O O O Hf O Hf O O Hf Hf O Hf O O O O Hf O Hf Hf O O O O O O O O O O O O O O O O Hf O O Hf Hf O Hf O O O O Hf Hf Hf O Hf Hf Hf Hf O O O O O O Hf O O O O Hf Hf O O Hf O Al O O O O O Al O Al Al O O O O Te Al O Al O Te", "tags": "010000111110011101010010010000100010011011011011111011111011000100110000112111222221222122211122112221212111111212222112121212211211222112112121111111111111111111111", "positions_angstrom": [[1.488, 1.186, 7.004], [3.94, 1.466, 10.026], [5.208, 3.607, 6.349], [2.001, 6.512, 8.57], [0.108, 1.765, 7.699], [2.524, 10.424, 6.779], [1.901, 1.626, 11.413], [8.519, 1.09, 11.752], [5.529, 5.036, 12.649], [4.262, 3.025, 11.95], [7.967, 0.488, 13.141], [10.142, 4.735, 7.999], [2.964, 9.984, 8.297], [8.645, 5.539, 11.46], [4.398, 9.504, 10.285], [6.588, 8.227, 10.286], [0.076, 7.246, 5.205], [5.722, 9.151, 12.604], [6.92, 10.474, 6.217], [0.939, 0.05, 14.553], [5.449, 0.636, 6.551], [6.545, 5.991, 6.49], [4.357, 5.638, 11.677], [3.738, 6.014, 6.214], [5.057, 3.62, 7.965], [6.778, 4.094, 10.028], [7.717, 6.801, 5.734], [5.443, 2.107, 5.872], [2.614, 6.814, 5.381], [1.752, 9.341, 5.847], [2.089, 7.258, 10.016], [5.653, 4.68, 9.028], [9.348, 0.839, 7.19], [1.266, 7.563, 7.573], [3.906, 0.654, 12.751], [9.539, 5.99, 7.178], [3.376, 6.123, 7.798], [2.21, 8.759, 12.411], [8.29, 4.16, 10.587], [9.103, 8.836, 6.32], [1.33, 8.233, 11.09], [0.3, 1.53, 9.296], [10.342, 3.314, 7.219], [10.096, 0.807, 11.772], [5.103, 3.565, 13.249], [9.23, 7.217, 6.134], [3.508, 1.654, 11.584], [5.294, 8.519, 11.164], [4.487, 5.149, 10.106], [9.232, 4.294, 9.271], [0.75, 0.775, 10.673], [4.172, 0.146, 9.176], [2.608, 4.746, 14.028], [8.404, 2.714, 11.395], [0.21, 7.31, 11.851], [9.059, 7.96, 10.146], [9.094, 7.134, 11.567], [7.96, 9.428, 8.414], [1.012, 9.672, 10.383], [7.892, 0.058, 10.638], [6.523, 4.466, 5.923], [3.907, 4.44, 5.786], [3.986, 0.092, 6.031], [7.91, 9.088, 9.94], [1.427, 7.761, 5.957], [8.323, 10.082, 6.988], [3.88, 3.743, 14.342], [2.523, 5.524, 15.5], [5.176, 6.732, 6.023], [1.083, 5.178, 8.61], [6.45, 5.825, 8.141], [5.37, 0.556, 8.17], [7.497, 1.596, 19.624], [9.33, 5.314, 15.887], [7.623, 4.335, 21.973], [5.494, 9.767, 17.402], [7.639, 6.866, 19.593], [7.939, 7.976, 17.688], [7.624, 8.116, 23.352], [0.628, 6.87, 21.77], [4.123, 4.341, 21.982], [5.874, 5.452, 22.256], [4.121, 8.119, 23.357], [9.497, 5.578, 19.961], [5.874, 0.208, 22.264], [0.623, 4.34, 21.982], [9.373, 1.57, 23.744], [9.324, 2.901, 19.112], [2.372, 1.575, 23.752], [4.123, 2.871, 23.376], [5.873, 1.572, 23.742], [0.588, 6.958, 19.709], [9.611, 4.549, 17.977], [2.022, 3.056, 18.986], [2.373, 9.268, 23.788], [2.373, 4.02, 23.795], [9.587, 9.546, 16.427], [8.27, 8.026, 12.607], [9.37, 4.016, 23.794], [0.626, 9.594, 21.972], [4.116, 1.622, 21.789], [7.081, 3.335, 16.313], [2.372, 6.825, 23.735], [3.07, 0.605, 17.719], [7.622, 1.618, 21.787], [0.775, 5.74, 18.066], [7.847, 0.197, 18.256], [5.92, 5.626, 20.118], [7.551, 8.277, 15.02], [7.134, 9.785, 16.416], [1.013, 8.696, 18.65], [4.111, 6.87, 21.771], [9.521, 9.551, 18.444], [0.625, 8.118, 23.357], [5.875, 9.263, 23.784], [2.373, 0.213, 22.27], [7.623, 9.59, 21.966], [3.698, 8.75, 19.207], [9.309, 8.095, 19.857], [4.122, 9.595, 21.972], [5.912, 4.313, 17.436], [0.623, 2.87, 23.376], [7.773, 6.64, 16.123], [9.374, 6.82, 23.724], [0.473, 1.766, 19.654], [9.373, 5.451, 22.256], [2.373, 5.458, 22.261], [4.281, 6.786, 19.678], [5.896, 0.351, 20.108], [5.876, 4.017, 23.794], [6.352, 2.752, 13.766], [2.102, 0.459, 20.086], [5.871, 6.823, 23.722], [0.625, 1.622, 21.789], [7.623, 2.868, 23.372], [2.381, 6.093, 20.17], [9.472, 0.431, 20.156], [9.372, 9.261, 23.782], [4.479, 7.226, 11.556], [10.126, 0.888, 15.875], [9.375, 0.207, 22.265], [9.4, 2.646, 14.737], [7.622, 6.864, 21.768], [2.4, 4.69, 17.26], [0.248, 0.795, 17.871], [10.363, 4.052, 15.092], [3.998, 3.211, 17.294], [3.435, 9.21, 14.753], [0.556, 3.556, 16.703], [6.044, 5.879, 16.134], [8.114, 0.946, 15.806], [2.38, 9.804, 18.757], [1.106, 4.189, 13.906], [7.601, 2.383, 14.918], [4.672, 10.058, 13.793], [3.996, 5.661, 18.047], [6.082, 10.254, 14.753], [2.978, 5.484, 12.601], [6.035, 8.051, 19.67], [3.694, 2.023, 18.815], [5.343, 9.525, 19.072], [6.283, 2.945, 18.954], [7.33, 9.296, 13.486], [7.745, 5.415, 18.056], [1.693, 8.829, 14.26]]}, "structure_after_r2SCAN": {"cell_angstrom": [10.5, 10.5, 29.0], "elements": "O O Si Si Si Si O Si O O O Si O O O O O O O O Si Si Si Si O O O O O O O Si O O O O O O Si O Si O O O Si Si Si Si O O Si Si Si O O O Si O O O O O O Si Si Si O O O O O O Hf O O O Hf O Hf O O Hf Hf O Hf O O O O Hf O Hf Hf O O O O O O O O O O O O O O O O Hf O O Hf Hf O Hf O O O O Hf Hf Hf O Hf Hf Hf Hf O O O O O O Hf O O O O Hf Hf O O Hf O Al O O O O O Al O Al Al O O O O Te Al O Al O Te", "tags": "010000111110011101010010010000100010011011011011111011111011000100110000112111222221222122211122112221212111111212222112121212211211222112112121111111111111111111111", "positions_angstrom": [[1.488, 1.186, 7.004], [3.927, 1.466, 10.019], [5.208, 3.607, 6.349], [2.001, 6.512, 8.57], [0.108, 1.765, 7.699], [2.524, 10.424, 6.779], [1.897, 1.593, 11.428], [8.545, 1.122, 11.728], [5.59, 5.024, 12.583], [4.224, 3.058, 11.899], [8.008, 0.598, 13.177], [10.142, 4.735, 7.999], [2.964, 9.984, 8.297], [8.649, 5.566, 11.458], [4.424, 9.508, 10.284], [6.62, 8.216, 10.281], [0.076, 7.246, 5.205], [5.792, 9.221, 12.579], [6.92, 10.474, 6.217], [1.068, 0.058, 14.496], [5.449, 0.636, 6.551], [6.545, 5.991, 6.49], [4.405, 5.67, 11.661], [3.738, 6.014, 6.214], [5.057, 3.62, 7.965], [6.78, 4.091, 10.03], [7.717, 6.801, 5.734], [5.443, 2.107, 5.872], [2.614, 6.814, 5.381], [1.752, 9.341, 5.847], [2.119, 7.254, 10.015], [5.653, 4.68, 9.028], [9.348, 0.839, 7.19], [1.266, 7.563, 7.573], [3.95, 0.689, 12.754], [9.539, 5.99, 7.178], [3.376, 6.123, 7.798], [2.25, 8.769, 12.384], [8.294, 4.187, 10.578], [9.103, 8.836, 6.32], [1.36, 8.234, 11.075], [0.295, 1.536, 9.299], [10.342, 3.314, 7.219], [10.102, 0.766, 11.757], [5.159, 3.547, 13.152], [9.23, 7.217, 6.134], [3.5, 1.66, 11.575], [5.338, 8.546, 11.162], [4.5, 5.192, 10.092], [9.226, 4.318, 9.267], [0.757, 0.761, 10.656], [4.172, 0.146, 9.176], [2.707, 4.727, 13.99], [8.451, 2.733, 11.365], [0.24, 7.318, 11.85], [9.098, 7.962, 10.114], [9.128, 7.156, 11.544], [7.96, 9.428, 8.414], [1.025, 9.663, 10.361], [7.888, 0.041, 10.68], [6.523, 4.466, 5.923], [3.907, 4.44, 5.786], [3.986, 0.092, 6.031], [7.936, 9.085, 9.938], [1.427, 7.761, 5.957], [8.323, 10.082, 6.988], [3.998, 3.748, 14.305], [2.625, 5.52, 15.449], [5.176, 6.732, 6.023], [1.083, 5.178, 8.61], [6.45, 5.825, 8.141], [5.37, 0.556, 8.17], [7.715, 1.564, 19.556], [9.482, 5.273, 15.812], [7.834, 4.337, 21.91], [5.64, 9.875, 17.422], [7.829, 6.809, 19.504], [8.092, 7.936, 17.628], [7.835, 8.118, 23.289], [0.839, 6.872, 21.707], [4.334, 4.343, 21.919], [6.085, 5.454, 22.193], [4.332, 8.121, 23.295], [9.686, 5.542, 19.896], [6.085, 0.21, 22.202], [0.834, 4.342, 21.919], [9.584, 1.572, 23.682], [9.53, 2.867, 19.058], [2.583, 1.577, 23.689], [4.334, 2.873, 23.313], [6.084, 1.574, 23.679], [0.782, 6.913, 19.639], [9.787, 4.502, 17.913], [2.238, 2.988, 18.872], [2.584, 9.269, 23.726], [2.584, 4.022, 23.732], [9.748, 9.524, 16.361], [8.318, 8.096, 12.556], [9.581, 4.018, 23.731], [0.837, 9.596, 21.909], [4.327, 1.624, 21.726], [7.103, 3.252, 15.994], [2.583, 6.827, 23.672], [3.134, 0.543, 17.566], [7.833, 1.62, 21.724], [0.965, 5.674, 18.01], [8.041, 0.138, 18.223], [6.117, 5.601, 20.06], [7.67, 8.288, 14.979], [7.266, 9.779, 16.402], [1.212, 8.637, 18.574], [4.322, 6.872, 21.709], [9.715, 9.513, 18.376], [0.836, 8.119, 23.294], [6.086, 9.265, 23.721], [2.584, 0.215, 22.207], [7.834, 9.592, 21.903], [3.896, 8.719, 19.168], [9.503, 8.04, 19.772], [4.333, 9.596, 21.909], [6.098, 4.216, 17.231], [0.834, 2.872, 23.314], [7.945, 6.632, 16.05], [9.586, 6.822, 23.661], [0.678, 1.717, 19.584], [9.584, 5.453, 22.193], [2.584, 5.459, 22.198], [4.476, 6.736, 19.6], [6.115, 0.334, 20.079], [6.087, 4.019, 23.732], [6.4, 2.664, 13.553], [2.3, 0.414, 20.001], [6.082, 6.825, 23.66], [0.836, 1.624, 21.726], [7.834, 2.87, 23.31], [2.581, 6.057, 20.111], [9.68, 0.395, 20.103], [9.583, 9.263, 23.719], [4.541, 7.258, 11.6], [10.266, 0.894, 15.829], [9.586, 0.209, 22.202], [9.507, 2.576, 14.619], [7.833, 6.866, 21.705], [2.569, 4.644, 17.191], [0.398, 0.759, 17.818], [10.458, 3.98, 15.012], [4.16, 3.132, 17.127], [3.538, 9.188, 14.706], [0.66, 3.47, 16.623], [6.212, 5.9, 16.09], [8.25, 0.924, 15.799], [2.57, 9.746, 18.68], [1.23, 4.122, 13.862], [7.693, 2.181, 14.651], [4.754, 10.106, 13.785], [4.157, 5.584, 17.979], [6.177, 10.272, 14.748], [3.04, 5.511, 12.589], [6.235, 8.012, 19.592], [3.874, 1.928, 18.603], [5.539, 9.504, 19.072], [6.553, 2.891, 18.771], [7.388, 9.333, 13.474], [7.923, 5.34, 17.958], [1.792, 8.835, 14.23]]}, "run_times": ["melt and quench of 2 cells with the learned potential PET-MAD, 64 runs (165 atoms): 1,908 to 4,987 s each on 4 vCPUs (AMD EPYC, Intel Xeon).", "r²SCAN relaxation, 128 runs (165 atoms): 108 to 736 s each on 16 vCPUs (AMD EPYC, Intel Xeon).", "HSE06 single point, 4 runs (165 atoms): 373 to 729 s each on 16 vCPUs (AMD EPYC, Intel Xeon)."]}